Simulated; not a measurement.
{"formula": "LaMn6Ge6", "space_group": "Amm2", "property": "orbital make-up of the electronic states", "method": {"name": "r²SCAN, with Löwdin's projections of the states", "program": "our DFT code", "known_error": "In our tests on 61 crystals, our DFT code and VASP agreed within 0.05 eV on a centre and 1 point on a share nine times in ten, but another choice of orbitals often changes a share by 10 to 60% of itself, and typically moves a centre by 0.1 eV, or by 0.3 for an early metal's d and 0.7 for a metal's p."}, "notes": ["Our DFT code projects the states on free atoms' orbitals, made orthogonal by Löwdin's method, and our own script averages over energy, so counts and shares are approximate.", "A shell's centre is the mean energy of the middle 80% of its filled states, over all its element's atoms, and its marks are the means around their 10% and 90% points. Its count includes its share of the bonds, so a formally empty shell has one too.", "Energies are from the Fermi level, and states are counted down to −12 eV, or −17 for La 5d, Ge 4s and Ge 4p. A shell may have gaps between its marks, so its centre is a mean and needn't be a level. Weight in a distant band can pull a mark far out, and the centre too.", "Densities of states are of both spins, and are converged to about 5%, except beside narrow peaks and in dips. Those at the Fermi level are averaged over about 0.1 eV, so beside a steep edge they take in its tail.", "The rest of the states lies in shells that aren't named, such as most elements' outer s, or in no orbital, as between the atoms. Most metals' empty p shells aren't projected on, so their neighbours' counts and shares take in part of that weight.", "The d shell of La is wide enough to take in part of the neighbours' states, so its weight in the filled states and at the Fermi level can be too high.", "The f shell of La is empty in the free atom, so its count is mixed in from other states, and its weight in the filled states and at the Fermi level depends much on the projection.", "The remaining notes are on the crystal's structure and ground state.", "r²SCAN can give a metal moments that are too large, or that the real one lacks, and can choose the wrong order.", "r²SCAN's large moments on Mn made several metals' volumes over 5% too large in our tests."], "caution": "The crystal's structure or ground state is in some doubt; see the notes after the results.", "structure": {"cell": {"a": 8.202, "b": 5.526, "c": 9.531}, "sites": [["La", "2a", 0, 0, 0], ["Mn", "4c", 0.2612, 0, 0.4984], ["Mn", "8f", 0.2511, 0.25, 0.2497], ["Ge", "2a", 0, 0, 0.335], ["Ge", "2a", 0, 0, 0.6622], ["Ge", "2b", 0.5, 0, 0.3217], ["Ge", "2b", 0.5, 0, 0.6739], ["Ge", "4c", 0.3512, 0, 0.0041]], "relaxed_in": "r²SCAN", "starting_structure": "a calculated one, made by putting other elements into a structure from the Materials Project or the Crystallography Open Database and relaxing it with the learned potential PET-OMat"}, "values": {"filled_shells": {"La 5d": {"electrons_per_atom": 2.6, "centre_eV": -3.25, "lower_mark_eV": -8.8, "upper_mark_eV": -0.6}, "La 4f": {"electrons_per_atom": 0.2, "centre_eV": -2.09, "lower_mark_eV": -5.5, "upper_mark_eV": -0.3}, "Mn 3d": {"electrons_per_atom": 5.7, "centre_eV": -2.95, "lower_mark_eV": -4.6, "upper_mark_eV": -0.9}, "Ge 4s": {"electrons_per_atom": 1.5, "centre_eV": -8.92, "lower_mark_eV": -11.0, "upper_mark_eV": -4.3}, "Ge 4p": {"electrons_per_atom": 3.0, "centre_eV": -3.39, "lower_mark_eV": -7.0, "upper_mark_eV": -1.0}}, "states_at_the_fermi_level_per_eV_per_atom": 0.35, "mean_states_per_eV_per_atom_in_ranges_from_the_fermi_level": {"−1.5 to 0 eV": 0.53, "−0.3 to 0 eV": 0.36, "0 to 0.3 eV": 0.56, "0 to 1.5 eV": 0.71}, "shares_at_the_fermi_level_percent": {"Mn 3d": 56, "Ge 4p": 22, "La 5d": 11, "Ge 4s": 4, "La 4f": 1, "the rest": 7}, "states_at_the_fermi_level_per_eV_per_atom_of_its_element": {"La 5d": 0.49, "La 4f": 0.061, "Mn 3d": 0.43, "Ge 4s": 0.028, "Ge 4p": 0.16}}, "ground_state": {"method": "r²SCAN", "program": "our DFT code", "energy_above_hull_meV_per_atom": 102, "magnetic_order": "antiferromagnetic"}, "notes_on_the_results": {"notes": ["Within 1.5 eV of the Fermi level the density of states, per eV and atom and averaged over about 0.1 eV, is highest (0.85) at +0.55 eV. Within 1.5 eV of the Fermi level it is lowest (0.33) at −0.05 eV.", "The remaining notes are on the crystal's structure and ground state.", "The crystal's structure is within 0.1 Å of space group Cmmm.", "The crystal's relaxation began in space group P6/mmm with 13 atoms in the primitive cell, and didn't keep that symmetry.", "Against the structure on which the magnetic orders were first compared, the lowest one's relaxation strains the crystal by up to 2.2% and shifts atoms by up to 0.11 Å."]}, "run_times": {"this_property": ["Our DFT code, r²SCAN single point with density of states (26 atoms, 140 k-points, 672-point k-mesh for the density of states, spin-polarised): 11 min on 16 vCPUs (AMD EPYC)."]}}